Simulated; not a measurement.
{"formula": "LaMg3Zn2", "space_group": "C2/m", "property": "relaxed structure and formation energy", "method": {"name": "r²SCAN", "program": "dft", "known_error": "On alloys and other crystals with few anions or none in our tests, it missed measured formation enthalpies by 0.05 eV per atom and volumes by 1.5% on average. Its competing phases and elements may have used any of our builds. Put on one zero, their energies agreed within 0.13 meV per atom in nine of ten, but about one magnetic run in fifty ended in another state."}, "notes": ["A learned potential took the relaxation's first steps, and DFT finished it. No distortion of lower symmetry was looked for, except any that an order of spins or orbitals brings, so the crystal may be unstable against one.", "The hull is built from a list of measured and predicted phases of these elements, in the same method. Most of those were relaxed by a learned potential and then loosely by DFT, which in a few left the potential's cell as it was.", "The states at the Fermi level are averaged over about 0.1 eV.", "A label such as Mg1 counts that element's sites, in the structure's order.", "The formation energy is relative to double hcp La, hcp Mg and hcp Zn.", "Our list of phases has no other structure of this formula, so none was compared."], "structure": {"cell": {"a": 16.655, "b": 4.505, "c": 8.205, "beta": 116.62}, "sites": [["La", "4i", 0.148, 0, 0.0658], ["Mg", "4i", 0.0445, 0, 0.3712], ["Mg", "4i", 0.3144, 0, 0.5519], ["Mg", "4i", 0.4006, 0, 0.3036], ["Zn", "4i", 0.2007, 0, 0.7143], ["Zn", "4i", 0.4806, 0, 0.841]], "relaxed_in": "r²SCAN", "before_relaxation": {"source": "a calculated one from the Alexandria database", "space_group": "C2/m", "cell": {"a": 16.767, "b": 4.52, "c": 8.234, "beta": 116.8}, "sites": [["La", "4i", 0.1463, 0, 0.0652], ["Mg", "4i", 0.0452, 0, 0.3741], ["Mg", "4i", 0.3136, 0, 0.5504], ["Mg", "4i", 0.3978, 0, 0.2958], ["Zn", "4i", 0.2038, 0, 0.724], ["Zn", "4i", 0.4795, 0, 0.8387]]}}, "values": {"formation_energy_eV_per_atom": -0.205, "energy_above_hull_meV_per_atom": 31, "cohesive_energy_eV_per_atom": 2.21, "band_gap_eV": 0.0, "states_at_fermi_level_per_eV_per_atom": 0.62, "unenhanced_sommerfeld_coefficient_mJ_per_K2_per_mol_of_atoms": 1.47, "density_g_per_cm3": 4.13, "volume_Å3_per_atom": 22.93, "magnetic_order": "none", "dimensions_of_bonding": 3, "is_polar": false, "nearest_neighbours_Å": {"Zn–Zn": 2.39, "Mg–Zn": 2.72, "La–Zn": 3.26}, "neighbours": {"La": "7 Zn at 3.26 to 3.42 Å and 8 Mg at 3.57 to 3.76 Å", "Mg1": "3 Zn (2 at 2.76 and 1 at 2.85 Å), 7 Mg at 3.08 to 3.29 Å and 2 La at 3.58 and 3.62 Å", "Mg2": "4 Zn (1 at 2.72, 1 at 2.76 and 2 at 3.07 Å), 5 Mg (2 at 2.96, 1 at 2.97 and 2 at 3.11 Å) and 3 La (2 at 3.68 and 1 at 3.70 Å)", "Mg3": "3 Zn (1 at 2.72 and 2 at 2.78 Å), 6 Mg at 2.97 to 3.43 Å and 3 La (2 at 3.57 and 1 at 3.76 Å)", "Zn1": "6 Mg at 2.76 to 3.07 Å and 3 La (2 at 3.26 and 1 at 3.37 Å)", "Zn2": "1 Zn at 2.39 Å, 4 Mg (2 at 2.72 and 2 at 2.76 Å) and 4 La (2 at 3.41 and 2 at 3.42 Å)"}, "lowest_mixture_of_other_formulas": [{"formula": "LaMgZn2", "space_group": "Fm-3m", "share_of_atoms": 0.483, "formation_energy_eV_per_atom": -0.341, "structure_is_from": "the Materials Project"}, {"formula": "LaMg8Zn4", "space_group": "I4/mmm", "share_of_atoms": 0.299, "formation_energy_eV_per_atom": -0.171, "structure_is_from": "Alexandria"}, {"formula": "La2Mg17", "space_group": "P6_3/mmc", "share_of_atoms": 0.218, "formation_energy_eV_per_atom": -0.093, "structure_is_from": "the Materials Project"}], "energy_above_that_mixture_meV_per_atom": 31}, "notes_on_the_results": {"notes": ["No lower state came from starting with parallel or opposed spins."]}, "run_times": {"relaxation_and_ground_state": ["The learned potential PET-MAD, first guess at the structure, which DFT may not use (12 atoms): 19 s on 4 vCPUs (AMD EPYC).", "r²SCAN single point, 3 runs (12 atoms): from 14 s (135 k-points, light settings) to 23 s (45 k-points, spin-polarised) on 4 vCPUs (AMD EPYC), summing to 53 s.", "r²SCAN single point, 9 runs: from 11 s (12 atoms, 384 k-points) to 25 s (24 atoms, 64 k-points, spin-polarised, light settings) on 16 vCPUs (AMD EPYC), summing to 2.4 min.", "r²SCAN relaxation, 2 runs (12 atoms): 18 s (144 k-points, 7 steps) and 28 s (384 k-points, 5 steps) on 16 vCPUs (AMD EPYC).", "r²SCAN single point with band energies (12 atoms, 200 k-points, bands at 239 k-points): 14 s on 16 vCPUs (AMD EPYC).", "Together these used 59 vCPU-minutes."]}}